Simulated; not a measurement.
{"formula": "YNi2B2C", "space_group": "I4/mmm", "property": "sound speeds, the Debye temperature, and rough estimates of the thermal conductivity", "method": {"name": "Christoffel's equation for sound, starting from the crystal as relaxed in PBE+D3", "program": "dft", "run_in": "PBE+D3", "by_quantity": ["Debye temperature, longitudinal speed of sound, transverse speed of sound: PBE+D3, from the elastic constants"], "in_general": "The elastic constants, from strained cells in the ground state's own method, give the speeds and the Debye temperature. Cahill's model gives the conductivity of a glass, and Slack's formula a rough one for the crystal, with no scattering calculated and the anharmonicity guessed from Poisson's ratio. In our test on 51 measured crystals, with r²SCAN's elastic constants, Slack's was typically off by a factor of 2.6, either way. The ground state's own program gives the stresses. Our own scripts fit the elastic constants to them, and apply the published formulas."}, "structure": {"cell": {"a": 3.511, "c": 10.328}, "sites": [["Y", "2a", 0, 0, 0], ["Ni", "4d", 0, 0.5, 0.25], ["B", "4e", 0, 0, 0.3559], ["C", "2b", 0, 0, 0.5]], "relaxed_in": "PBE+D3", "starting_structure": "a calculated one from the Materials Project"}, "values": {"longitudinal_sound_speed_of_a_polycrystal_in_km/s": 6.92, "shear_sound_speed_of_a_polycrystal_in_km/s": 3.55, "Debye_mean_of_the_sound_speeds_in_km/s": 3.94, "highest_sound_speed_in_any_direction_in_km/s": 7.59, "lowest_sound_speed_in_any_direction_in_km/s": 3.2, "acoustic_impedance_of_a_polycrystal_in_MRayl": 43.3, "Debye_temperature_from_the_elastic_constants_in_K": 534, "least_lattice_thermal_conductivity_at_300_K_by_Cahill's_model_in_W/(m_K)": 1.29, "lattice_thermal_conductivity_at_300_K_by_Slack's_formula_in_W/(m_K)": null}, "notes_on_the_results": {"notes": ["Sound, from the elastic constants by the DFT code's PBE+D3: in a polycrystal 6.92 km/s lengthwise and 3.55 in shear, from a bulk modulus of 195 GPa, a shear modulus of 79.0 GPa and a density of 6.26 g/cm³. Its acoustic impedance is 43.3 MRayl.", "The three waves' speeds in km/s are 6.87, 4.72 and 3.20 along a; 6.73, 3.20 and 3.20 along c. Over all directions they range from 3.20 to 7.59.", "Debye temperature: 534 K, from a mean speed of 3.94 km/s, which is over the single crystal's directions and weights the slowest waves most.", "Cahill's model gives 1.29 W/(m K) at 300 K for the conductivity that its lattice would have as a glass, which is roughly the least that it could have.", "In PBE+D3 it is a metal, whose electrons carry and scatter heat, so Slack's estimate is left out."]}, "run_times": {"this_calculation": ["PBE+D3 relaxation in a fixed cell for the elastic constants, 4 runs (6 atoms, 19×19×19 k-mesh): from 26 s to 56 s (both of those: 4 steps) on 16 vCPUs, summing to 3.0 min."]}}